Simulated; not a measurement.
{"formula": "FeNi2Pt8", "space_group": "C2/m", "property": "orbital make-up of the electronic states", "method": {"name": "r²SCAN, with Löwdin's projections of the states", "program": "our DFT code", "known_error": "In our tests on 61 crystals, our DFT code and VASP agreed within 0.05 eV on a centre and 1 point on a share nine times in ten, but another choice of orbitals often changes a share by 10 to 60% of itself, and typically moves a centre by 0.1 eV, or by 0.3 for an early metal's d and 0.7 for a metal's p."}, "notes": ["Our DFT code projects the states on free atoms' orbitals, made orthogonal by Löwdin's method, and our own script averages over energy, so counts and shares are approximate.", "A shell's centre is the mean energy of the middle 80% of its filled states, over all its element's atoms, and its marks are the means around their 10% and 90% points. Its count includes its share of the bonds, so a formally empty shell has one too.", "Energies are from the Fermi level, and states are counted down to −12 eV. A shell may have gaps between its marks, so its centre is a mean and needn't be a level. Weight in a distant band can pull a mark far out, and the centre too.", "Densities of states are of both spins, and are converged to about 5%, except beside narrow peaks and in dips. Those at the Fermi level are averaged over about 0.1 eV, so beside a steep edge they take in its tail.", "The rest of the states lies in shells that aren't named, such as most elements' outer s, or in no orbital, as between the atoms. Most metals' empty p shells aren't projected on, so their neighbours' counts and shares take in part of that weight.", "These states are calculated without spin–orbit coupling, which would split Pt 5d.", "The remaining notes are on the crystal's structure and ground state.", "r²SCAN puts the magnetic metals Cr, Fe and Co too low in energy beside many of their compounds, so one that has been made can seem unstable, most of all where that element is among its competing phases.", "r²SCAN can give a metal moments that are too large, or that the real one lacks, and can choose the wrong order."], "values": {"filled_shells": {"Fe 3d": {"electrons_per_atom": 6.4, "centre_eV": -3.97, "lower_mark_eV": -6.1, "upper_mark_eV": -1.2}, "Ni 3d": {"electrons_per_atom": 8.7, "centre_eV": -2.07, "lower_mark_eV": -4.3, "upper_mark_eV": -0.6}, "Pt 5d": {"electrons_per_atom": 9.0, "centre_eV": -3.59, "lower_mark_eV": -6.2, "upper_mark_eV": -0.9}}, "states_at_the_fermi_level_per_eV_per_atom": 0.84, "mean_states_per_eV_per_atom_in_ranges_from_the_fermi_level": {"−1.5 to 0 eV": 1.28, "−0.3 to 0 eV": 0.95, "0 to 0.3 eV": 0.84, "0 to 1.5 eV": 0.71}, "shares_at_the_fermi_level_percent": {"Pt 5d": 59, "Ni 3d": 27, "Fe 3d": 6, "the rest": 8}, "states_at_the_fermi_level_per_eV_per_atom_of_its_element": {"Fe 3d": 0.55, "Ni 3d": 1.27, "Pt 5d": 0.68}}, "structure": {"cell": {"a": 13.801, "b": 3.894, "c": 6.12, "beta": 106.28}, "sites": [["Fe", "2a", 0, 0, 0], ["Ni", "4i", 0.2757, 0, 0.3656], ["Pt", "4i", 0.0982, 0, 0.4511], ["Pt", "4i", 0.1807, 0, 0.9186], ["Pt", "4i", 0.3606, 0, 0.8091], ["Pt", "4i", 0.4538, 0, 0.2716]], "relaxed_in": "r²SCAN", "starting_structure": "a calculated one from the Alexandria database"}, "ground_state": {"method": "r²SCAN", "program": "our DFT code", "energy_above_hull_meV_per_atom": 38, "magnetic_order": "ferromagnetic"}, "notes_on_the_results": {"notes": ["Within 1.5 eV of the Fermi level the density of states, per eV and atom and averaged over about 0.1 eV, is highest (1.68) at −1.35 eV. Within 1.5 eV of the Fermi level it is lowest (0.31) at the upper end of that range."]}, "run_times": {"this_property": ["Our DFT code, r²SCAN single point with density of states (11 atoms, 600 k-points, 3,564-point k-mesh for the density of states, spin-polarised): 4.2 min on 16 vCPUs (AMD EPYC)."]}}